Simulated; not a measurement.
{"title": "First ligand exchange, on hydroxylated anatase TiO₂(001), with 4.7 terminal OH per nm²: Ti(OMe)₄ monomer binds at O–H and loses OMe as MeOH", "sort": "first ligand exchange", "process": "Steps of this sort occur in a precursor's half-cycle of atomic layer deposition. These molecules and this surface are one of many combinations that were calculated for comparison, and need not be a working process.", "equation": "O–H* + Ti(OMe)₄ → O–Ti(OMe)₃* + MeOH", "notation": "A star marks what is bound to the surface. OMe is methoxo. Ti(OMe)₄ arrives as a monomer. Such compounds can form dimers or chains, and the energies leave out what it takes to part those.", "surface": "hydroxylated anatase TiO₂(001), with 4.7 terminal OH per nm²", "molecules": ["Ti(OMe)₄, tetramethoxotitanium", "MeOH, methanol"], "series": [{"series": "on several surfaces: Ti(OMe)₄ monomer binds at X–H and loses OMe as MeOH", "what_changes": "the surface", "here": "hydroxylated anatase TiO₂(001), with 4.7 terminal OH per nm²"}, {"series": "on hydroxylated anatase TiO₂(001), with 4.7 terminal OH per nm²: TiL₄ binds at O–H and loses L as HL", "what_changes": "the ligand L", "here": "OMe (monomer)"}, {"series": "on hydroxylated anatase TiO₂(001), with 4.7 terminal OH per nm²: a precursor of Ti binds at O–H and loses OMe as MeOH", "what_changes": "the rest of the precursor", "here": "Ti(OMe)₄ monomer"}, {"series": "on hydroxylated anatase TiO₂(001), with 4.7 terminal OH per nm²: Ti(OMe)₄ monomer loses one OMe after another, the first as it arrives from the gas", "what_changes": "the number of ligands already lost", "here": 0}], "method": {"slab": "The slab was cut from the bulk crystal, with 4 trilayers, of which the lowest 2 are held. Split water has opened every third row of its Ti–O–Ti bridges, at places that were sought with the learned potential PET-MAD and ranked in r²SCAN+rVV10. Its back has the same ending, which is held too. The cell has r²SCAN+rVV10's own lattice constants. The spacing of the opened rows is this cell's, and the slab leaves out the real clean face's reconstruction. One OH in six gives no hydrogen bond. For this record DFT relaxed all but the 63 held atoms of the slab's 126 (Ti₃₆H₁₂O₇₈), in a periodic cell of 11.33 by 11.33 Å at 90° (1.28 nm²) that is 30 Å high.", "dft": "Plane-wave PAW DFT in our DFT code, with a cutoff of 540 eV (around which the plane waves fade out), a 2×2 mesh of k-points shifted from Γ by 0.5 and 0.5 of a step, Gaussian smearing of 0.01 eV and a dipole correction. Each gas is one molecule in a box, at the same cutoff. Structures were converged on r²SCAN+rVV10's own forces, to 0.03 eV/Å unless a doubt says otherwise, by our optimiser, in which a learned potential only chooses the next point. Each energy is then a single point with a search for lower electronic states, magnetic ones included. The values in HSE06-D3(BJ), rev-vdW-DF2, RPBE and ωB97M-V are such single points on r²SCAN+rVV10's structures, and not those methods' own minima or saddles. RPBE has no dispersion term, so can put a state that dispersion binds, as it does a large adsorbed molecule, far too high.", "search": "Paths were searched with the potential PET-MAD (PET-MAD-S 1.6, learned from r²SCAN without spin), with D3(BJ) added. From 26 choices of reacting atoms it relaxed 231 poses with the bonds half made, tried to climb from 34 of them to saddles, and drove the bonds from 20 other starts, and found 34 paths, repeats included. The choices were of these sorts: at an OH bonded to one Ti, with that group's own hydrogen; at an OH bonded to one Ti, with the proton of a neighbour, an OH bonded to one Ti; at an OH bonded to one Ti, with that group's own hydrogen, from a start that also touches an OH bonded to one Ti; at an OH bonded to one Ti, with that group's own hydrogen, from a start that also touches an O atom bonded to three Ti. A second learned potential made 191 further searches for saddles and relaxed 200 poses of the adsorbed gas. The path that is given began as the second potential's proposal. 5 of the lowest paths were then tried in DFT. Each saddle has a negative curvature in DFT, and was followed down on both sides. A lower path, or another reaction altogether, may exist. Any barrier between the gas and the path's start wasn't searched for in DFT.", "zero_point_terms": "They are harmonic, from the vibrations of 15 atoms at and around the reacting bonds, with all the others held. Each is for r²SCAN+rVV10's own states, and needn't suit a method whose value is between others. None is given for a value whose free molecule isn't wholly among those atoms.", "warnings": "The optimiser's points go through the program's interface for dynamics, which can warn of a trajectory's energy whenever the search jumps to an unrelated structure. A real change of electronic state at a given structure shows against its single point, and is then listed as a doubt."}, "known_errors": ["This sort of step missed our check against measurements. Against 4 measured apparent activation energies, of silanes with silica's OH and of water with Al–CH₃, with zero-point terms added, r²SCAN+rVV10 was off by 0.27 eV on average (31% of their mean size), and too low in 2. On the same structures the error was 0.26 eV (30%) in HSE06-D3(BJ), 0.28 eV (33%) in rev-vdW-DF2, 0.48 eV (56%) in RPBE. Of 5 differences over 0.3 eV between those cases, r²SCAN+rVV10 had the right sign in 3, and was off by 0.45 eV (55%) on average. One reference was measured in supercritical CO₂, and one is our slope through two measured rates. No barrier of a metal precursor, or on a nitride, was checked. As a rough test of energies, one molecule's ligand exchanges in r²SCAN+rVV10 released this share of a whole cycle's measured heat, which includes the film's condensation: 72% for Al₂O₃.", "In 97 random steps of this kind, searched with one potential, a second search with twice the tries found a path more than 0.1 eV lower, or one with no barrier, in 16, where barriers averaged 0.9 eV. Three slower ones hadn't ended, and neither search can find a mechanism that wasn't among its routes.", "On our structures, mostly of non-metals, VASP's single points repeated 133 of r²SCAN+rVV10's barriers to 0.008 eV on average (1% of their mean size), and 159 reaction energies to 0.012 eV (1%). A finer k-mesh moved such values by under 0.01 eV on average (under 1%), and by 0.17 eV at most.", "Energies are electronic ones, extrapolated to no smearing, with no zero-point, thermal or entropy terms and no spin–orbit coupling. They hold for this slab and coverage, and the slab's size wasn't varied for this case."], "doubts": ["Some of these results are doubtful; see the notes after them."], "reacting_bonds": {"site_and_mechanism": "at an OH bonded to one Ti, with that group's own hydrogen, from a start that also touches an O atom bonded to three Ti (as the search began, since a pair that it drew together doesn't meet on the path)", "bonds_to_form": ["H124–O129", "Ti127–O115"], "bonds_to_break": ["O115–H124"], "pairs_that_the_search_drew_together": ["Ti127–O93"], "bonds_free_to_break_or_stay": ["Ti127–O129"]}, "outcome": "Two saddles were found on the path. The path's largest rise is from the adsorbed complex to the products apart.", "values": [{"quantity": "barrier", "definition": "The energy of saddle 2 less that of the adsorbed complex. It's the path's largest rise from a minimum to a later saddle. The path itself starts 0.87 eV above the latter, and no barrier between those two was calculated. In ωB97M-V, another of the path's saddles or minima gives a larger value, which is the one given.", "eV": {"r²SCAN+rVV10": 0.88, "HSE06-D3(BJ)": 0.85, "rev-vdW-DF2": 0.67, "RPBE": 0.37, "ωB97M-V": 1.0}, "agreement": "The slab's 4 methods with dispersion span 0.33 eV, or 37% of r²SCAN+rVV10's value.", "zero_point_term_to_add_eV": {"r²SCAN+rVV10": 0.04}}, {"quantity": "saddle's energy from the gas", "definition": "The energy of saddle 2 less that of the reactants apart. It's negative where the saddle lies below the gas's level. In ωB97M-V, another of the path's saddles or minima gives a larger value, which is the one given.", "eV": {"r²SCAN+rVV10": -1.46, "HSE06-D3(BJ)": -1.46, "rev-vdW-DF2": -1.08, "RPBE": 0.81, "ωB97M-V": -1.38}, "agreement": "The slab's 4 methods with dispersion agree on the sign, and span 0.38 eV, or 26% of r²SCAN+rVV10's value. RPBE, without dispersion, has the opposite sign to r²SCAN+rVV10."}, {"quantity": "reverse barrier", "definition": "The energy of saddle 2 less that of the path's end. It's the largest such rise on the way back from the path's end. In ωB97M-V, another of the path's saddles or minima gives a larger value, which is the one given.", "eV": {"r²SCAN+rVV10": 0.1, "HSE06-D3(BJ)": 0.03, "rev-vdW-DF2": 0.08, "RPBE": 0.02, "ωB97M-V": 0.15}, "agreement": "The slab's 4 methods with dispersion span 0.12 eV.", "zero_point_term_to_add_eV": {"r²SCAN+rVV10": 0.0}}, {"quantity": "largest rise", "definition": "Each method's own largest rise from one state to a later one, between the reactants and the products, among the states that it calculated. In r²SCAN+rVV10 it's from the adsorbed complex to the products apart.", "eV": {"r²SCAN+rVV10": 1.21, "HSE06-D3(BJ)": 1.02, "rev-vdW-DF2": 0.88, "RPBE": 0.81, "ωB97M-V": 1.16}, "agreement": "The slab's 4 methods with dispersion span 0.33 eV, or 27% of r²SCAN+rVV10's value.", "zero_point_term_to_add_eV": {"r²SCAN+rVV10": -0.04}}, {"quantity": "adsorption energy", "definition": "The energy of the adsorbed complex less that of the reactants apart. It's negative where the gas binds, before it reacts. Only places near the reacting sites were searched.", "eV": {"r²SCAN+rVV10": -2.34, "HSE06-D3(BJ)": -2.31, "rev-vdW-DF2": -1.76, "RPBE": 0.43, "ωB97M-V": -2.38}, "agreement": "The slab's 4 methods with dispersion agree on the sign, and span 0.62 eV, or 26% of r²SCAN+rVV10's value. RPBE, without dispersion, has the opposite sign to r²SCAN+rVV10."}, {"quantity": "reaction energy", "definition": "The energy of the products apart less that of the reactants apart. It's negative where the step releases energy. The surface after was relaxed from this path's end, and may not be in its lowest form.", "eV": {"r²SCAN+rVV10": -1.13, "HSE06-D3(BJ)": -1.29, "rev-vdW-DF2": -0.88, "RPBE": 0.18, "ωB97M-V": -1.22}, "agreement": "The slab's 4 methods with dispersion agree on the sign, and span 0.41 eV, or 36% of r²SCAN+rVV10's value. RPBE, without dispersion, has the opposite sign to r²SCAN+rVV10."}, {"quantity": "reaction energy to the lowest product found", "definition": "The same equation's energy, to the lowest product of a separate search over sites and conformers, which a learned potential proposed and DFT relaxed. No path to that product was calculated. This case's series take this value. Its route or site, before it relaxed: at an OH bonded to one Ti, with that group's own hydrogen, from a start that also touches an OH bonded to one Ti. In it O116 is bonded to Ti127, Ti105 and Ti106; O123 is bonded to H126, Ti106 and Ti127; Ti127 is bonded to O139, O144, O116, O134 and O123.", "eV": {"r²SCAN+rVV10": -1.49, "HSE06-D3(BJ)": -1.47, "rev-vdW-DF2": -1.15, "RPBE": 0.17, "ωB97M-V": -1.48}, "agreement": "The slab's 4 methods with dispersion agree on the sign, and span 0.34 eV, or 23% of r²SCAN+rVV10's value. RPBE, without dispersion, has the opposite sign to r²SCAN+rVV10."}, {"quantity": "reaction energy before anything leaves", "definition": "The energy of the path's end less that of the reactants apart.", "eV": {"r²SCAN+rVV10": -1.56, "HSE06-D3(BJ)": -1.49, "rev-vdW-DF2": -1.16, "RPBE": 0.79, "ωB97M-V": -1.53}, "agreement": "The slab's 4 methods with dispersion agree on the sign, and span 0.40 eV, or 26% of r²SCAN+rVV10's value. RPBE, without dispersion, has the opposite sign to r²SCAN+rVV10."}, {"quantity": "desorption energy of what leaves", "definition": "The energy of the products apart less that of the path's end. It includes the surface's relaxation afterwards, and no barrier to it was searched for.", "eV": {"r²SCAN+rVV10": 0.43, "HSE06-D3(BJ)": 0.2, "rev-vdW-DF2": 0.28, "RPBE": -0.61, "ωB97M-V": 0.31}, "agreement": "The slab's 4 methods with dispersion agree on the sign, and span 0.23 eV, or 53% of r²SCAN+rVV10's value. RPBE, without dispersion, has the opposite sign to r²SCAN+rVV10.", "zero_point_term_to_add_eV": {"r²SCAN+rVV10": -0.08}}], "notes": ["Where two minima follow each other on the path, the saddle between them wasn't located. They can differ in conformation or in bonding.", "DFT's first path had no barrier, and ended on the surface, before anything left, at -1.36 eV from the reactants apart in r²SCAN+rVV10. It then tried the proposed paths whose products the potential put lower. This record gives the second path. The first's last energy is -0.69 eV.", "No rate is given, since the barrier or the vibrations that were calculated don't support one."], "states": {"about": "All of these are r²SCAN+rVV10's, unless a key names another method. An atom's number is its place in the cell, and a bonded neighbour is any atom within about 1.3 times the sum of the covalent radii, which at a saddle can be a mere contact. Energies count from the surface before the step, with any arriving gas far away. An imaginary wavenumber is from DFT's curvature along a direction that the optimiser's model gave, so its size is a lower limit. Stiff vibrations are the harmonic ones above 1300 cm⁻¹, of the atoms around the reacting bonds alone. A slab's gap and edges are those of the whole thin slab at its k-points, surface states and underside included, so they aren't the material's own. Those points omit Γ, so they can overstate even the slab's gap, and serve only to compare states. Where a molecule has no bound empty level, its LUMO is a state of its box. The dipole is the whole cell's, and is positive where its positive end is on top.", "in_order": [{"state": "the surface before the step", "is": "a minimum", "lengths_Å": {"O115–H124": 0.97}, "stiff_vibrations_per_cm": [3633], "bonded_neighbours_Å": {"O93": "Ti103 1.94, Ti76 1.94, Ti105 1.96", "O115": "H124 0.97, Ti103 1.85", "H124": "O115 0.97"}, "bader_charges_e": {"O93": -1.2, "O115": -1.17, "H124": 0.62}, "gap_eV": {"r²SCAN+rVV10": 3.1, "HSE06-D3(BJ)": 4.25}, "band_edges_from_the_vacuum_eV": {"r²SCAN+rVV10": {"highest_filled": -8.0, "lowest_empty": -4.9}, "HSE06-D3(BJ)": {"highest_filled": -8.79, "lowest_empty": -4.54}}, "dipole_e_Å": 0.01}, {"state": "the arriving gas", "is": "a molecule of TiC₄H₁₂O₄", "lengths_Å": {"Ti127–O129": 1.8}, "stiff_vibrations_per_cm": [1473, 1488, 1492, 2982, 3045, 3051], "bonded_neighbours_Å": {"Ti127": "O139 1.80, O129 1.80, O144 1.80, O134 1.80", "O129": "C128 1.40, Ti127 1.80"}, "bader_charges_e": {"Ti127": 2.27, "O129": -1.17}, "homo_lumo_gap_eV": {"r²SCAN+rVV10": 4.85, "HSE06-D3(BJ)": 6.15}}, {"state": "the adsorbed complex", "is": "a minimum off the path, the lowest that was found with the gas whole, which may lie at another site", "energy_eV": -2.34, "lengths_Å": {"Ti127–O129": 1.96, "Ti127–O113": 1.96, "O139–Ti100": 2.02}, "stiff_vibrations_per_cm": [1465, 1473, 1487, 3023, 3104, 3123, 3721], "bonded_neighbours_Å": {"Ti100": "O109 1.80, O91 1.92, O94 1.94, O113 2.01, O139 2.02, O83 2.03", "O113": "Ti105 1.91, Ti127 1.96, Ti100 2.01", "Ti127": "O134 1.78, O144 1.78, O113 1.96, O129 1.96, O139 1.97", "O129": "C128 1.43, Ti127 1.96, Ti105 2.04", "O139": "C138 1.42, Ti127 1.97, Ti100 2.02"}, "bader_charges_e": {"Ti100": 2.37, "O113": -1.21, "Ti127": 2.29, "O129": -1.2, "O139": -1.2, "sum over the atoms from the gas": 0.11}, "gap_eV": {"r²SCAN+rVV10": 2.82, "HSE06-D3(BJ)": 3.97}, "dipole_e_Å": 0.62, "other_bonds_since_the_reactants": "Ti100–O139, Ti105–O129, Ti106–O116 and O113–Ti127 formed"}, {"state": "the path's start", "is": "a minimum", "energy_eV": -1.48, "lengths_Å": {"H124–O129": 1.46, "Ti127–O115": 3.41, "O115–H124": 1.04, "Ti127–O93": 4.37, "Ti127–O129": 1.9}, "other_bonds_since_the_reactants": "Ti102–O139 and O110–Ti127 formed"}, {"state": "saddle 1", "is": "a saddle", "energy_eV": -1.47, "lengths_Å": {"H124–O129": 1.29, "Ti127–O115": 3.43, "O115–H124": 1.12, "Ti127–O93": 4.36, "Ti127–O129": 1.94}, "angles_deg": {"O115–H124–O129": 167, "Ti127–O129–H124": 110, "H124–O115–Ti127": 40, "O129–Ti127–O115": 43}, "imaginary_wavenumber_per_cm": 174, "stiff_vibrations_per_cm": [1467, 1485, 1501, 1549, 3005, 3074, 3097], "bonded_neighbours_Å": {"O93": "Ti103 1.93, Ti76 1.96, Ti105 1.97", "O115": "H124 1.12, Ti103 1.76", "H124": "O115 1.12", "Ti127": "O144 1.77, O134 1.80, O129 1.94, O139 1.99, O110 2.02", "O129": "C128 1.42, Ti127 1.94"}, "bader_charges_e": {"O93": -1.22, "O115": -1.15, "H124": 0.64, "Ti127": 2.29, "O129": -1.19}, "gap_eV": {"r²SCAN+rVV10": 2.71, "HSE06-D3(BJ)": 3.85}, "dipole_e_Å": 0.52, "other_bonds_since_the_reactants": "Ti102–O139 and O110–Ti127 formed"}, {"state": "intermediate 1", "is": "a minimum", "energy_eV": -1.56, "lengths_Å": {"H124–O129": 1.02, "Ti127–O115": 3.48, "O115–H124": 1.53, "Ti127–O93": 4.34, "Ti127–O129": 2.05}, "other_bonds_since_the_reactants": "Ti102–O139 and O110–Ti127 formed"}, {"state": "intermediate 2", "is": "a minimum", "energy_eV": -1.48, "lengths_Å": {"H124–O129": 0.98, "Ti127–O115": 3.3, "O115–H124": 2.51, "Ti127–O93": 4.33, "Ti127–O129": 2.1}, "other_bonds_since_the_reactants": "Ti102–O139 and O110–Ti127 formed"}, {"state": "saddle 2", "is": "a saddle", "energy_eV": -1.46, "lengths_Å": {"H124–O129": 0.98, "Ti127–O115": 2.81, "O115–H124": 2.49, "Ti127–O93": 4.19, "Ti127–O129": 2.11}, "angles_deg": {"O115–H124–O129": 97, "Ti127–O129–H124": 123, "H124–O115–Ti127": 63, "O129–Ti127–O115": 67}, "imaginary_wavenumber_per_cm": 52, "stiff_vibrations_per_cm": [1388, 1463, 1487, 1503, 3046, 3119, 3170, 3419], "bonded_neighbours_Å": {"O93": "Ti105 1.95, Ti103 1.96, Ti76 1.96", "O115": "Ti103 1.69", "H124": "O129 0.98", "Ti127": "O144 1.76, O134 1.81, O110 1.95, O139 1.99, O129 2.11", "O129": "H124 0.98, C128 1.44, Ti127 2.11"}, "bader_charges_e": {"O93": -1.22, "O115": -1.04, "H124": 0.64, "Ti127": 2.28, "O129": -1.2}, "gap_eV": {"r²SCAN+rVV10": 2.79, "HSE06-D3(BJ)": 3.94}, "dipole_e_Å": 0.58, "other_bonds_since_the_reactants": "Ti102–O139 and O110–Ti127 formed"}, {"state": "the path's end", "is": "a minimum", "energy_eV": -1.56, "lengths_Å": {"H124–O129": 0.99, "Ti127–O115": 2.08, "O115–H124": 2.66, "Ti127–O93": 4.0, "Ti127–O129": 2.17}, "stiff_vibrations_per_cm": [1441, 1466, 1484, 1502, 3029, 3101, 3149, 3211], "bonded_neighbours_Å": {"O93": "Ti103 1.95, Ti76 1.96, Ti105 1.97", "O115": "Ti103 1.75, Ti127 2.08", "H124": "O129 0.99", "Ti127": "O144 1.79, O134 1.80, O110 2.07, O115 2.08, O139 2.08, O129 2.17", "O129": "H124 0.99, C128 1.43, Ti127 2.17"}, "bader_charges_e": {"O93": -1.22, "O115": -1.1, "H124": 0.64, "Ti127": 2.3, "O129": -1.19}, "gap_eV": {"r²SCAN+rVV10": 2.37, "HSE06-D3(BJ)": 3.52}, "dipole_e_Å": 0.53, "other_bonds_since_the_reactants": "Ti102–O139 and O110–Ti127 formed"}, {"state": "the surface after the step", "is": "a minimum", "lengths_Å": {"Ti127–O115": 1.92, "Ti127–O93": 3.81}, "bonded_neighbours_Å": {"O93": "Ti103 1.93, Ti76 1.95, Ti105 1.98", "O115": "Ti103 1.80, Ti127 1.92", "Ti127": "O144 1.77, O134 1.78, O115 1.92, O139 2.03, O110 2.06"}, "bader_charges_e": {"O93": -1.22, "O115": -1.12, "Ti127": 2.28}, "gap_eV": {"r²SCAN+rVV10": 2.63, "HSE06-D3(BJ)": 3.75}, "band_edges_from_the_vacuum_eV": {"r²SCAN+rVV10": {"highest_filled": -6.77, "lowest_empty": -4.14}, "HSE06-D3(BJ)": {"highest_filled": -7.56, "lowest_empty": -3.81}}, "dipole_e_Å": 0.55, "other_bonds_since_the_reactants": "Ti102–O139 and O110–Ti127 formed"}, {"state": "the leaving gas", "is": "a molecule of CH₄O", "lengths_Å": {"H124–O129": 0.96}, "stiff_vibrations_per_cm": [1376, 1475, 1495, 1508, 2989, 3037, 3113, 3832], "bonded_neighbours_Å": {"H124": "O129 0.96", "O129": "H124 0.96, C128 1.42"}, "bader_charges_e": {"H124": 0.56, "O129": -1.11}, "homo_lumo_gap_eV": {"r²SCAN+rVV10": 6.43, "HSE06-D3(BJ)": 7.07}}]}, "structures": {"about": "Positions in Å of the reacting groups and the atoms that hold them, with the vacuum along +z. The slab is periodic in its plane, so two bonded atoms may be printed a cell apart. The minima and saddles are r²SCAN+rVV10's.", "the path's start": "Ti76 1.88 5.61 13.09; O93 1.91 5.96 15.02; Ti102 3.73 9.43 15.54; Ti103 3.78 5.98 15.44; Ti105 0.00 6.10 15.52; O110 3.88 7.59 16.31; O115 3.81 4.83 16.81; H124 4.40 5.29 17.53; Ti127 4.01 7.87 18.34; C128 5.80 5.76 19.49; O129 5.03 6.27 18.41; H130 6.02 6.56 20.20; H131 5.23 4.98 20.01; H132 6.73 5.34 19.10; C133 6.27 9.45 19.10; O134 5.08 8.79 19.47; H135 6.64 10.01 19.97; H136 6.09 10.16 18.29; H137 7.03 8.74 18.78; C138 3.03 10.71 18.27; O139 3.44 9.59 17.49; H140 3.85 11.42 18.39; H141 2.71 10.35 19.25; H142 2.20 11.21 17.77; C143 1.54 6.49 19.40; O144 2.56 7.46 19.26; H145 0.64 6.83 18.89; H146 1.33 6.35 20.47; H147 1.85 5.54 18.96", "saddle 1": "Ti76 1.88 5.61 13.09; O93 1.90 5.99 15.02; Ti102 3.73 9.43 15.55; Ti103 3.78 5.98 15.44; Ti105 0.00 6.11 15.51; O110 3.88 7.60 16.34; O115 3.82 4.83 16.77; H124 4.41 5.36 17.57; Ti127 3.99 7.88 18.34; C128 5.63 5.62 19.50; O129 4.94 6.20 18.39; H130 5.89 6.40 20.22; H131 5.00 4.88 19.99; H132 6.55 5.15 19.13; C133 6.34 9.41 19.07; O134 5.15 8.74 19.42; H135 6.71 9.95 19.94; H136 6.16 10.13 18.26; H137 7.11 8.70 18.74; C138 3.06 10.73 18.30; O139 3.43 9.60 17.51; H140 3.90 11.42 18.38; H141 2.76 10.38 19.29; H142 2.22 11.24 17.82; C143 1.42 6.71 19.33; O144 2.58 7.53 19.34; H145 0.66 7.16 18.69; H146 1.05 6.63 20.35; H147 1.65 5.72 18.95", "saddle 2": "Ti76 1.91 5.61 13.11; O93 1.92 6.04 15.02; Ti102 3.70 9.52 15.56; Ti103 3.81 6.01 15.52; Ti105 0.02 6.11 15.50; O110 4.13 7.72 16.21; O115 3.78 5.21 17.00; H124 6.05 5.81 17.79; Ti127 4.10 7.75 18.16; C128 6.89 6.68 19.34; O129 5.77 6.48 18.45; H130 6.55 7.35 20.12; H131 7.18 5.72 19.75; H132 7.72 7.12 18.79; C133 5.94 9.90 18.76; O134 5.05 8.89 19.19; H135 6.14 10.58 19.59; H136 5.52 10.47 17.92; H137 6.89 9.45 18.44; C138 2.56 10.33 18.35; O139 3.09 9.33 17.50; H140 3.34 11.05 18.63; H141 2.17 9.86 19.25; H142 1.77 10.86 17.83; C143 1.72 6.32 19.26; O144 2.89 7.11 19.27; H145 0.91 6.85 18.76; H146 1.44 6.11 20.29; H147 1.91 5.38 18.72", "the path's end": "Ti76 1.92 5.60 13.10; O93 1.94 5.97 15.03; Ti102 3.68 9.55 15.58; Ti103 3.84 6.04 15.47; Ti105 0.03 6.10 15.51; O110 4.24 7.72 15.95; O115 3.75 5.58 17.16; H124 6.29 5.62 17.96; Ti127 4.18 7.42 18.01; C128 6.72 6.48 19.66; O129 5.77 6.10 18.66; H130 6.17 6.94 20.48; H131 7.24 5.58 20.02; H132 7.45 7.18 19.26; C133 6.12 9.77 18.57; O134 5.29 8.66 18.71; H135 6.19 10.30 19.53; H136 5.73 10.47 17.82; H137 7.13 9.47 18.27; C138 2.48 9.96 18.34; O139 3.04 9.06 17.41; H140 3.26 10.58 18.80; H141 1.97 9.40 19.12; H142 1.77 10.62 17.83; C143 1.78 6.47 19.34; O144 3.04 7.11 19.35; H145 1.06 7.04 18.74; H146 1.42 6.41 20.37; H147 1.86 5.47 18.91"}, "notes_on_the_results": {"doubts": ["The path's start lies 0.87 eV above the adsorbed complex. No path up to it was converged, so a higher saddle may lie there. Or a much easier way may start from that complex."]}, "run_times": ["search for the step's paths with the learned potential PET-MAD and D3(BJ) (147 atoms): 7,681 s on 16 vCPUs (Intel Xeon).", "first guesses at the step's saddles with the learned potential PET-MAD and D3(BJ) (147 atoms): 693 s on 16 vCPUs (AMD EPYC).", "searches for saddles and their ends with a learned potential, and not DFT, 3 runs (147 atoms): 40 to 407 s each on one shared H100.", "turning groups about their bonds, with no energies: 4 s on 4 vCPUs (Intel Xeon).", "relaxations with a learned potential, and not DFT, 2 runs (141 to 147 atoms): 49 to 63 s each on one shared H100.", "checks of the proposed structures with the learned potential PET-MAD and D3(BJ), 2 runs (147 atoms): 77 to 751 s each on 8 vCPUs (AMD EPYC, Intel Xeon).", "r²SCAN+rVV10 relaxation in our DFT code, with the learned potential PET-MAD choosing the steps, 23 runs (126 to 147 atoms): 84 to 1,628 s each on 16 vCPUs (AMD EPYC, Intel Xeon).", "r²SCAN+rVV10 single point in our DFT code, with a search for lower electronic states, 31 runs (126 to 147 atoms): 220 to 1,194 s each on 16 vCPUs (AMD EPYC, Intel Xeon, Intel Xeon 6975P-C).", "r²SCAN+rVV10 relaxation of a molecule in our DFT code, with the learned potential PET-MAD choosing the steps (21 atoms): 95 s on 16 vCPUs (AMD EPYC).", "r²SCAN+rVV10 single point of a molecule in our DFT code, with a search for lower electronic states (21 atoms): 56 s on 16 vCPUs (AMD EPYC).", "r²SCAN+rVV10 search for saddles and their ends in our DFT code, with the learned potential PET-MAD choosing the steps, 2 runs (147 atoms): 941 to 8,339 s each on 16 vCPUs (AMD EPYC, Intel Xeon).", "search for the lowest product with the learned potential PET-MAD and D3(BJ) (147 atoms): 811 s on 16 vCPUs (Intel Xeon).", "r²SCAN+rVV10 relaxation of a molecule in our DFT code, with the learned potential PET-MAD choosing the steps, 4 runs (6 atoms): 22 to 63 s each on 8 vCPUs (AMD EPYC, Intel Xeon).", "r²SCAN+rVV10 single point of a molecule in our DFT code, with a search for lower electronic states, 4 runs (6 atoms): 20 to 58 s each on 8 vCPUs (AMD EPYC, Intel Xeon).", "rev-vdW-DF2 single point in our DFT code, with a search for lower electronic states, 4 runs (126 to 141 atoms): 136 to 315 s each on 16 vCPUs (AMD EPYC, Intel Xeon).", "RPBE single point in our DFT code, with a search for lower electronic states, 4 runs (126 to 141 atoms): 149 to 265 s each on 16 vCPUs (AMD EPYC, Intel Xeon).", "HSE06-D3(BJ) single point in our DFT code, with a search for lower electronic states, 2 runs (141 atoms): 41 to 43 s each on one H100.", "ωB97M-V single point in our DFT code, with a search for lower electronic states, 4 runs (126 to 141 atoms): 94 to 140 s each on one H100.", "rev-vdW-DF2 single point of a molecule in our DFT code, with a search for lower electronic states (21 atoms): 29 s on 16 vCPUs (AMD EPYC).", "RPBE single point of a molecule in our DFT code, with a search for lower electronic states (21 atoms): 18 s on 16 vCPUs (AMD EPYC).", "HSE06-D3(BJ) single point of a molecule in our DFT code, with a search for lower electronic states (21 atoms): 12 s on one H200.", "ωB97M-V single point of a molecule in our DFT code, with a search for lower electronic states (21 atoms): 16 s on one H200.", "rev-vdW-DF2 single point of a molecule in our DFT code, with a search for lower electronic states, 2 runs (6 atoms): 21 to 23 s each on 8 vCPUs (AMD EPYC, Intel Xeon).", "RPBE single point of a molecule in our DFT code, with a search for lower electronic states, 2 runs (6 atoms): 14 s each on 8 vCPUs (AMD EPYC, Intel Xeon).", "HSE06-D3(BJ) single point of a molecule in our DFT code, with a search for lower electronic states, 2 runs (6 atoms): 24 s each on 8 vCPUs (AMD EPYC, Intel Xeon).", "ωB97M-V single point of a molecule in our DFT code, with a search for lower electronic states, 2 runs (6 atoms): 50 to 77 s each on 8 vCPUs (AMD EPYC, Intel Xeon).", "HSE06-D3(BJ) single point in our DFT code, with a search for lower electronic states, 2 runs (126 atoms): 33 to 34 s each on one H200.", "rev-vdW-DF2 single points on 3 structures in our DFT code, with a search for lower electronic states (147 atoms): 682 s on 16 vCPUs (AMD EPYC).", "RPBE single points on 3 structures in our DFT code, with a search for lower electronic states (147 atoms): 856 s on 16 vCPUs (Intel Xeon).", "HSE06-D3(BJ) single points on 3 structures in our DFT code, with a search for lower electronic states (147 atoms): 112 s on one H100.", "ωB97M-V single points on 3 structures in our DFT code, with a search for lower electronic states (147 atoms): 366 s on one H100.", "r²SCAN+rVV10 force constants by finite differences in our DFT code, 12 runs (21 to 147 atoms): 248 to 2,767 s each on 16 vCPUs (AMD EPYC, Intel Xeon).", "r²SCAN+rVV10 force constants by finite differences in our DFT code, 2 runs (6 atoms): 141 to 142 s each on 8 vCPUs (AMD EPYC, Intel Xeon).", "rev-vdW-DF2 single points on 5 structures in our DFT code, with a search for lower electronic states (147 atoms): 953 s on 16 vCPUs (AMD EPYC).", "RPBE single points on 5 structures in our DFT code, with a search for lower electronic states (147 atoms): 773 s on 16 vCPUs (AMD EPYC).", "HSE06-D3(BJ) single points on 5 structures in our DFT code, with a search for lower electronic states (147 atoms): 226 s on one H100.", "ωB97M-V single points on 5 structures in our DFT code, with a search for lower electronic states (147 atoms): 597 s on one H100."]}